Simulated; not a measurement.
{"formula": "BiGeF7", "space_group": "P2_1", "property": "Seebeck coefficient against doping and temperature", "of": {"carriers": "holes"}, "method": {"name": "Boltzmann equation at a constant relaxation time, on r²SCAN's bands with spin–orbit coupling", "program": "The DFT code and BoltzTraP2 26.3.1", "known_error": "In our only tests with gaps over 1 eV in r²SCAN, on three oxides and TiCoSb, whose gaps reach 2.2 eV, it fell short of all 14 measured coefficients, typically by a third."}, "notes": ["BoltzTraP2 interpolated the bands from 193 k-points that symmetry leaves distinct, and misses further points near the edges by about 1 meV.", "Each mass is that of one parabolic band with as many holes and the same conductivity or Seebeck coefficient.", "The values without an axis are for grains of all orientations side by side. In so low a symmetry the axes are the conductivity's principal ones, which are found anew at each doping and temperature.", "While one sign of carrier conducts, the coefficient depends on how the relaxation time changes with energy, and not on its length. The second set of values has scattering in proportion to the density of states, which in doped crystals missed measurements by more, nearly always falling short, and sometimes had the wrong sign.", "The highest power factor is sought among the dopings of 10¹⁷ to 10²¹ per cm³ that give the coefficient the carriers' own sign, and leave the Fermi level within 0.5 eV of the gap.", "Doping only moves the Fermi level in the static crystal's bands, which is crude at 10²¹ per cm³. Phonon drag and polarons are left out, and whether the crystal can be so doped or so heated isn't calculated.", "The remaining notes are on the crystal's structure and ground state.", "Without spin–orbit coupling, the gap in r²SCAN of a compound of Pb, Bi or Po can be far wider than the real one, as it is in PbTe and Bi₂Te₃.", "With spin–orbit coupling a gap in r²SCAN is usually too narrow, so it needn't be nearer the real one than the gap without."], "values": {"net_doping_per_cm3": [1e+18, 1e+19, 1e+20, 1e+21], "seebeck_coefficient_microvolt_per_K": {"300 K": [553, 356, 170, 50], "600 K": [646, 448, 254, 95], "900 K": [699, 501, 305, 126]}, "seebeck_coefficient_with_scattering_by_density_of_states_microvolt_per_K": {"300 K": [498, 303, 124, 7], "600 K": [585, 387, 194, 33], "900 K": [636, 437, 242, 65]}, "seebeck_coefficient_by_axis_microvolt_per_K": {"best conducting": {"300 K": [552, 355, 170, 50], "600 K": [644, 446, 252, 90], "900 K": [693, 495, 299, 116]}, "second": {"300 K": [553, 356, 171, 53], "600 K": [650, 453, 260, 110], "900 K": [714, 516, 321, 150]}, "third": {"300 K": [556, 360, 174, 46], "600 K": [646, 448, 254, 87], "900 K": [698, 500, 303, 125]}}, "conductivity_over_relaxation_time_1e18_per_ohm_m_s": {"300 K": [0.021, 0.21, 2.1, 16], "600 K": [0.019, 0.18, 1.8, 14], "900 K": [0.015, 0.15, 1.5, 12]}, "conductivity_over_relaxation_time_by_axis_1e18_per_ohm_m_s": {"best conducting": {"300 K": [0.041, 0.41, 3.9, 30], "600 K": [0.035, 0.35, 3.4, 27], "900 K": [0.029, 0.29, 2.8, 22]}, "second": {"300 K": [0.015, 0.15, 1.5, 12], "600 K": [0.013, 0.13, 1.3, 11], "900 K": [0.012, 0.12, 1.1, 10]}, "third": {"300 K": [0.0076, 0.076, 0.75, 6.0], "600 K": [0.0068, 0.068, 0.66, 5.2], "900 K": [0.0056, 0.056, 0.55, 4.4]}}, "fermi_level_below_the_valence_band_top_eV": {"300 K": [-0.1, -0.04, 0.03, 0.19], "600 K": [-0.26, -0.14, -0.01, 0.17], "900 K": [-0.45, -0.27, -0.09, 0.14]}, "conductivity_mass_in_electron_masses": {"300 K": [1.3, 1.3, 1.4, 1.8], "600 K": [1.5, 1.5, 1.6, 2.0], "900 K": [1.8, 1.8, 1.9, 2.3]}, "seebeck_mass_in_electron_masses": {"300 K": [1.6, 1.6, 1.6, 1.7], "600 K": [1.6, 1.6, 1.6, 1.7], "900 K": [1.6, 1.6, 1.6, 1.6]}, "highest_power_factor_over_relaxation_time_1e10_W_per_m_K2_s": {"300 K": 6.1, "600 K": 15, "900 K": 21}, "doping_at_that_power_factor_per_cm3": {"300 K": 2e+20, "600 K": 4e+20, "900 K": 5e+20}, "seebeck_coefficient_at_that_power_factor_microvolt_per_K": {"300 K": 138, "600 K": 150, "900 K": 170}, "gap_of_these_bands_eV": 4.51}, "structure": {"cell": {"a": 5.972, "b": 5.356, "c": 8.046, "beta": 100.42}, "sites": [["Bi", "2a", 0.1673, 0, 0.1833], ["Ge", "2a", 0.3004, 0.0203, 0.7191], ["F", "2a", 0.0474, 0.8403, 0.7177], ["F", "2a", 0.0884, 0.6513, 0.0335], ["F", "2a", 0.1323, 0.3064, 0.7168], ["F", "2a", 0.2492, 0.0163, 0.4943], ["F", "2a", 0.357, 0.039, 0.9489], ["F", "2a", 0.4523, 0.7126, 0.2842], ["F", "2a", 0.4762, 0.7482, 0.732]], "relaxed_in": "r²SCAN", "starting_structure": "a guess, made by putting other elements into another crystal's structure, and relaxing or resizing it with learned potentials"}, "ground_state": {"method": "r²SCAN", "program": "dft", "energy_above_hull_meV_per_atom": 0, "magnetic_order": "none"}, "notes_on_the_results": {"notes": ["The bands have a gap of 4.51 eV, against a gap of 5.35 eV without spin–orbit coupling.", "Within 0.3 eV of their top, the valence bands have maxima at Γ (one valley)."]}, "run_times": {"this_property": ["r²SCAN+SOC single point with band energies, 3 runs (18 atoms, 36 k-points): from 28 s (bands at 31 k-points) to 76 s (bands at 137 k-points) on 16 vCPUs (AMD EPYC), summing to 2.4 min.", "BoltzTraP2, band interpolation and Boltzmann transport (18 atoms, 16 bands, 193 irreducible k-points): 5 s on 4 vCPUs (Intel Xeon).", "BoltzTraP2, band interpolation and search for valleys (18 atoms, 16 bands, 193 irreducible k-points): 3 s on 4 vCPUs (Intel Xeon).", "Together these used 39 vCPU-minutes."]}}